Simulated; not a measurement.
{"formula": "RbGeSbO5", "space_group": "Pna2_1", "property": "effective masses", "method": {"name": "r²SCAN without spin–orbit coupling or phonons, as the bare bands' conductivity masses, averaged over each edge's carriers at 300 K", "program": "The DFT code and BoltzTraP2 26.3.1", "known_error": "We have no test on bands as narrow as its holes', whose masses depend strongly on the functional, and whose real carriers often hop as small polarons, while in our tests the electrons' masses of 12 semiconductors were 8% off HSE06's."}, "notes": ["A carrier's mass is the harmonic mean over directions.", "The distance to the next band is the least at one k-point, among the states within 0.1 eV of the edge.", "Coordinates of k are in the reciprocal axes of the conventional cell.", "The remaining notes are on the crystal's structure and ground state.", "The gap in r²SCAN is typically 20 to 30% too narrow, by our tests."], "structure": {"cell": {"a": 13.428, "b": 6.727, "c": 10.818}, "sites": [["Rb", "4a", 0.1102, 0.1962, 0], ["Rb", "4a", 0.1139, 0.7774, 0.2443], ["Ge", "4a", 0.0006, 0.3198, 0.3159], ["Ge", "4a", 0.1807, 0.0087, 0.5648], ["Sb", "4a", 0.119, 0.5053, 0.5638], ["Sb", "4a", 0.2465, 0.7556, 0.817], ["O", "4a", 0.0084, 0.5394, 0.6803], ["O", "4a", 0.014, 0.4918, 0.4351], ["O", "4a", 0.103, 0.8346, 0.8353], ["O", "4a", 0.1045, 0.213, 0.5971], ["O", "4a", 0.1095, 0.8001, 0.5258], ["O", "4a", 0.109, 0.1772, 0.2994], ["O", "4a", 0.2211, 0.5475, 0.6907], ["O", "4a", 0.2224, 0.4662, 0.4381], ["O", "4a", 0.233, 0.5513, 0.945], ["O", "4a", 0.2372, 0.4567, 0.1869]], "relaxed_in": "r²SCAN", "starting_structure": "a measured one from the Crystallography Open Database"}, "values": {"electron_mass_mₑ": 0.39, "electron_masses_by_direction_mₑ": {"along c": 0.37, "along a": 0.4, "along b": 0.41}, "electron_density_of_states_mass_mₑ": 0.38, "effective_density_of_conduction_states_at_300_K_per_cm3": 5.9e+18, "conduction_bottom_at": "Γ", "distance_to_the_next_conduction_band_eV": 0.87, "hole_mass_mₑ": 8.3, "hole_masses_by_direction_mₑ": {"along c": 3.3, "along b": 27, "along a": 44}, "hole_density_of_states_mass_mₑ": 13, "effective_density_of_valence_states_at_300_K_per_cm3": 1.2e+21, "valence_top_at": "near k = (0.46, 0.48, 0.11)", "distance_to_the_next_valence_band_eV": 0.0}, "ground_state": {"method": "r²SCAN", "program": "dft", "energy_above_hull_meV_per_atom": 0, "magnetic_order": "none"}, "notes_on_the_results": {"notes": ["The valence band comes within 0.02 eV of its top at Γ too."]}, "run_times": {"this_property": ["r²SCAN single point with band energies, 7 runs (64 atoms, 12 k-points): from 31 s (bands at 1 k-point) to 19 min (bands at 320 k-points) on 16 vCPUs (Intel Xeon), summing to 43 min.", "BoltzTraP2, band interpolation and Boltzmann transport (64 atoms, 20 bands, 314 irreducible k-points): 8 s on 4 vCPUs (AMD EPYC).", "Together these used 12 vCPU-hours."]}}